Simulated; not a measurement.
{"formula": "SmRu2B2", "space_group": "Fddd", "property": "optical response and colour of a metal", "method": {"name": "r²SCAN", "program": "our DFT code", "known_error": "In our tests on 21 metals, its reflectance near 633 nm missed the measured one by 4 percentage points in the median, but by 19 to 28 in copper, TiN and AuAl₂, and in an earlier test by 38 in VN."}, "notes": ["The spectrum is that of independent particles, without local fields or spin–orbit coupling. The free electrons' damping isn't calculated, but taken as 0.1 eV. The transitions between bands are smeared by 0.1 eV, and their lifetimes, which would smooth peaks and dips, are left out.", "A reflectance is a flat surface's at normal incidence, and the colour is that of its mirror reflection in daylight. They and ε are means over polarisations. The film is free-standing and has that mean ε, and the sunlight is AM1.5G. The sphere is far smaller than the wavelength, and a value for a range is a mean over photon energy.", "The 4f electrons of Sm are held in the core, so every transition from or to them is missing.", "The lowest plasmon is taken as the first energy at which ε₁ rises through zero with an ε₂ under 2, or under 5 if that zero is sharp. The strongest peak of energy loss can lie far higher. Over 8 eV ε₁ often grazes zero, so the plasmon can be many eV wide, and another zero could have counted. Its energy hasn't been tested against measurement.", "The remaining notes are on the crystal's structure and ground state.", "Sm is calculated as trivalent, with its 4f electrons held in the core, so their moment and levels are left out. Its PAW file is pslibrary's, regenerated with an added f projector that was set by agreement with VASP."], "structure": {"origin_choice": 2, "cell": {"a": 6.549, "b": 9.025, "c": 9.856}, "sites": [["Sm", "8a", 0.125, 0.125, 0.125], ["Ru", "16g", 0.125, 0.125, 0.4876], ["B", "16f", 0.125, 0.4399, 0.125]], "relaxed_in": "r²SCAN", "starting_structure": "a calculated one from the Materials Project"}, "values": {"unscreened_plasma_energy_of_free_electrons_eV": 2.9, "least_unscreened_plasma_energy_over_polarisations_eV": 1.95, "polarisation_of_plasmon_and_onset": "along b", "lowest_plasmon_eV": 15.88, "interband_onset_eV": null, "reflectance_percent": {"450 nm": 47, "550 nm": 53, "633 nm": 53, "650 nm": 52}, "permittivity_at_633_nm": {"ε1": 7.0, "ε2": 24}, "interband_ε2": {"0.5 eV": 43, "0.75 eV": 26, "1 eV": 21, "1.25 eV": 22, "1.5 eV": 22, "2 eV": 24, "3 eV": 15, "5 eV": 9.7}, "colour_CIELAB": {"L*": 77, "a*": 0, "b*": 5, "C*": 5}, "sunlight_absorbed_by_an_opaque_piece_percent": 48, "daylight_through_a_10_nm_film_percent": 22, "width_of_hyperbolic_range_eV": 0.01, "absorption_of_a_small_sphere_in_water_um2_per_um3": {"400 to 700 nm": 13, "700 to 1350 nm": 4.7}, "mean_interband_ε2_from_800_to_2500_nm": 25}, "ground_state": {"method": "r²SCAN", "program": "our DFT code", "energy_above_hull_meV_per_atom": 0, "magnetic_order_without_4f_moments": "none"}, "notes_on_the_results": {"notes": ["The free electrons' plasma energy is 2.90 eV (2.0 along a, 3.4 along b and 3.1 along c). The plasmon is given for light polarised along b, where the crystal conducts best. That polarisation's ε₁ first rises through zero at 1.04 eV, but with an ε₂ of 16 that is too damped to count as a plasmon. The lowest zero that is sharp, or has little loss, is the plasmon at 15.88 eV.", "For light polarised along b, the ε₂ of the transitions between bands is already over 1 at 0.3 eV, the lowest energy that is looked at, so no onset is given. A clear window, in which it stays under 1 just above the plasmon, is looked for only where the plasmon lies under 5 eV.", "At 633 nm, depending on the polarisation, it reflects 56% along a, 52% along b and 50% along c, a contrast of 6 points.", "The absorption of a small sphere of it in water has no strong, clear peak between 0.5 and 5 eV, but rises to 47 μm² per μm³ by 5 eV. The sphere's plasmon needs ε₁ near −3.5 and a small ε₂.", "From 4.94 eV to 6.02 eV, ε₁ is negative for one polarisation and positive for another, and that is the widest of several such stretches. But to count as hyperbolic it has to be larger in size than ε₂ in both, and no such range is 0.05 eV wide. Within that stretch it comes nearest at 5.60 eV, where ε is 2.1 + 8.8i along a, −1.5 + 7.8i along b and −0.69 + 7.5i along c."]}, "run_times": {"this_property": ["Our DFT code, r²SCAN single point with independent-particle optics (10 atoms, 8×8×8 k-mesh, 75 empty bands): 32 min on 4 vCPUs (AMD EPYC)."]}}